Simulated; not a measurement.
{"formula": "Tl2AgAuTe2", "space_group": "P-6m2", "property": "Mössbauer parameters", "of": {"nucleus": "197Au"}, "method": {"name": "r²SCAN+rVV10", "program": "dft", "known_error": "Those of linear gold(I) were 11 to 38% too small, and those of square-planar gold(III) up to 1.9 mm/s off, most of all where the measured one is near zero."}, "notes": ["Spin–orbit coupling is left out, which can move the gradients at and beside Tl, Au and Te. In our tests it moved some heavy elements' by next to nothing, and Bi's in Bi₂Se₃ by over half.", "The remaining notes are on the crystal's structure and ground state.", "r²SCAN+rVV10 puts Cu's and Ag's filled d levels too high, so such a compound's gap is typically 0.6 to 1.1 eV too narrow, and can close."], "structure": {"cell": {"a": 4.729, "c": 9.039}, "sites": [["Tl", "2g", 0, 0, 0.2495], ["Ag", "1c", "1/3", "2/3", 0], ["Au", "1f", "2/3", "1/3", 0.5], ["Te", "1d", "1/3", "2/3", 0.5], ["Te", "1e", "2/3", "1/3", 0]], "relaxed_in": "r²SCAN+rVV10", "starting_structure": "a calculated one from the Open Quantum Materials Database"}, "values": {"sites": {"Au": {"isomer_shift_mm_per_s": null, "quadrupole_splitting_mm_per_s": 3.39, "Vzz_1e21_V_per_m2": 31.9, "asymmetry": 0, "Vzz_axis": "along c"}}}, "ground_state": {"method": "r²SCAN+rVV10", "program": "dft", "energy_above_hull_meV_per_atom": 22, "magnetic_order": "none"}, "notes_on_the_results": {"notes": ["The parameters are for atoms at rest. Velocities are for the γ ray of 77.3 keV. The splitting has the sign of eQVzz, for the ground level's tabulated quadrupole moment Q of +547 mb (Stone, IAEA, INDC(NDS)-0833, 2021).", "At Au the isomer shift comes out as +1.07 mm/s.", "By Löwdin's projections in the DFT code, Au's d orbitals hold 9.75 electrons, and dxy + dx²−y² − (dxz + dyz)/2 − dz² is −0.05, with z along the axis of Vzz. These counts move charge from anions to cations, so they compare only between sites with like neighbours, and to about 0.03 electron. A positive imbalance makes Vzz more positive, but uneven p orbitals, which aren't counted, often outweigh it.", "The isomer shift is against a source in Pt, from the density at the nucleus by a straight line that is fitted to the measured shifts of 12 sites. It misses those by nearly a fifth of their range, so the shift isn't given as a value."]}, "run_times": {"this_property": ["r²SCAN+rVV10 single point with electric field gradients (6 atoms, 2,601 k-points): 2.0 min on 4 vCPUs (Intel Xeon).", "r²SCAN+rVV10 single point with electric field gradients on a coarser k-mesh as a check (6 atoms, 1,372 k-points): 59 s on 4 vCPUs (Intel Xeon).", "r²SCAN+rVV10 single point (6 atoms, 726 k-points): 45 s on 4 vCPUs (Intel Xeon).", "Together these used 15 vCPU-minutes."]}}